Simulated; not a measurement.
{"formula": "Y2Cu3Si", "space_group": "Pmm2", "property": "optical response and colour of a metal", "method": {"name": "r²SCAN", "program": "dft", "known_error": "In our tests on 21 metals, its reflectance near 633 nm missed the measured one by 4 percentage points in the median, but by 19 to 28 in copper, TiN and AuAl₂, and in an earlier test by 38 in VN."}, "notes": ["The spectrum is that of independent particles, without local fields or spin–orbit coupling. The free electrons' damping isn't calculated, but taken as 0.1 eV. The transitions between bands are smeared by 0.1 eV, and their lifetimes, which would smooth peaks and dips, are left out.", "A reflectance is a flat surface's at normal incidence, and the colour is that of its mirror reflection in daylight. They and ε are means over polarisations. The film is free-standing and has that mean ε, and the sunlight is AM1.5G. The sphere is far smaller than the wavelength, and a value for a range is a mean over photon energy.", "r²SCAN puts the filled d bands of Cu too high, so any transitions from them begin too low, in a true metal by some tenths of an eV.", "The lowest plasmon is taken as the first energy at which ε₁ rises through zero with an ε₂ under 2, or under 5 if that zero is sharp. The strongest peak of energy loss can lie far higher. Over 8 eV ε₁ often grazes zero, so the plasmon can be many eV wide, and another zero could have counted. Its energy hasn't been tested against measurement."], "structure": {"cell": {"a": 3.674, "b": 4.103, "c": 7.313}, "sites": [["Y", "1a", 0, 0, 0], ["Y", "1b", 0, 0.5, 0.4968], ["Cu", "1c", 0.5, 0, 0.3355], ["Cu", "1c", 0.5, 0, 0.6717], ["Cu", "1d", 0.5, 0.5, 0.1556], ["Si", "1d", 0.5, 0.5, 0.8283]], "relaxed_in": "r²SCAN", "starting_structure": "a calculated one from the Materials Project"}, "values": {"unscreened_plasma_energy_of_free_electrons_eV": 4.83, "least_unscreened_plasma_energy_over_polarisations_eV": 4.06, "polarisation_of_plasmon_and_onset": "along a", "lowest_plasmon_eV": 13.46, "interband_onset_eV": null, "reflectance_percent": {"450 nm": 41, "550 nm": 60, "633 nm": 65, "650 nm": 65}, "permittivity_at_633_nm": {"ε1": -9.8, "ε2": 13}, "interband_ε2": {"0.5 eV": 49, "0.75 eV": 34, "1 eV": 34, "1.25 eV": 23, "1.5 eV": 19, "2 eV": 12, "3 eV": 6.1, "5 eV": 8.1}, "plasmonic_quality_−ε1/ε2_at_633_nm": 0.76, "colour_CIELAB": {"L*": 82, "a*": -2, "b*": 18, "C*": 18}, "sunlight_absorbed_by_an_opaque_piece_percent": 36, "daylight_through_a_10_nm_film_percent": 40, "width_of_hyperbolic_range_eV": 0.0, "absorption_of_a_small_sphere_in_water_um2_per_um3": {"400 to 700 nm": 31, "700 to 1350 nm": 5.5}, "mean_interband_ε2_from_800_to_2500_nm": 30}, "ground_state": {"method": "r²SCAN", "program": "dft", "energy_above_hull_meV_per_atom": 47, "magnetic_order": "none"}, "notes_on_the_results": {"notes": ["The free electrons' plasma energy is 4.83 eV (5.8 along a, 4.1 along b and 4.5 along c). The plasmon is given for light polarised along a, where the crystal conducts best. That polarisation's ε₁ first rises through zero at 2.71 eV, but with an ε₂ of 7.4 that is too damped to count as a plasmon. The lowest zero that is sharp, or has little loss, is the plasmon at 13.46 eV.", "Up to 8 eV, the mean ε₂ of the transitions between bands has a local peak of 8.4 at 4.5 eV. For light polarised along a, the ε₂ of the transitions between bands is already over 1 at 0.3 eV, the lowest energy that is looked at, so no onset is given. A clear window, in which it stays under 1 just above the plasmon, is looked for only where the plasmon lies under 5 eV.", "At 633 nm, by axis, ε is −6.0 + 11i along a, −12 + 17i along b and −11 + 11i along c. Depending on the polarisation, it reflects 58% along a, 68% along b and 69% along c, a contrast of 12 points by the unrounded values.", "Between 0.5 and 5 eV, a small sphere of it in water absorbs with its most prominent peak at 2.64 eV, where its cross-section for each volume is 47 μm² per μm³ and ε is −2.5 + 4.1i for the polarisation that absorbs most. By 5 eV that cross-section has risen further, to 60. The sphere's plasmon needs ε₁ near −3.5 and a small ε₂.", "From 2.72 eV to 3.80 eV, ε₁ is negative for one polarisation and positive for another, and that is the widest of several such stretches. But to count as hyperbolic it has to be larger in size than ε₂ in both, and no such range is 0.05 eV wide. Within that stretch it comes nearest at 3.02 eV, where ε is −0.12 + 8.6i along a, −1.7 + 5.7i along b and 1.4 + 4.5i along c."]}, "run_times": {"this_property": ["r²SCAN single point with independent-particle optics (6 atoms, 540 k-points, 270-point k-mesh for the optics, 87 bands, k·p interpolation between the k-points): 1.8 min on 4 vCPUs (Intel Xeon)."]}}